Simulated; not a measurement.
{"material": "amorphous Zr₀.₈Hf₀.₂O₂ on InAs", "family": "amorphous insulators on silicon, germanium and other cubic channels", "design": {"channel": "InAs", "host": "Zr", "guest": "Hf", "share": 0.2, "nitrogen": 0}, "what": "one cell of amorphous Zr₀.₈Hf₀.₂O₂", "formula": "Hf7Zr28O70", "method": "Quenched from the melt with the learned potential PET-MAD, which also gave the vibrations, and relaxed with its cell in r²SCAN (our DFT code). The gap with vibrations is from one snapshot, so its difference from the gap at rest is noisy. A gap is at Γ. It passes over one filled level for every 20 anions, and up to as many empty ones that are spread over fewer than ten atoms. The optical permittivity is from r²SCAN in VASP.", "check_against_measurements": {"summary": "This method failed its check, against internal photoemission from one group on 12 channels and photoemission from seven groups on silicon. Between channels, a change in the insulator's conduction edge over the channel's valence edge was 0.68 eV off (root mean square), where 0.5 was allowed and predicting no change gives 0.70. A change of insulator was 0.69 eV off for electrons, against 0.64, and 0.87 for holes, against 0.92. Without silica, both were about twice as far off as predicting no change. Against internal photoemission, the conduction edges of insulators other than silica lay 0.5 eV too low on silicon, on average, and 0.5 eV too high on germanium. Barriers for holes were 0.7 eV too high on average, and Al₂O₃'s and HfO₂'s on silicon 0.9 to 2.3 eV too high. Nine of the alloy channels weren't compared, SiGe among them. The channel's gap, which the barrier for electrons subtracts, is unchecked, as are the density, the permittivity and the bonds.", "properties": {}}, "caveats": ["By our own rule, a cell is partly crystallised if its cations' strongest Bragg peak is over half a perfect crystal's. Glassy ones have 0.15 to 0.4 of it, and some lie between.", "The hybrid's gaps of these glasses can miss those of real films by about 2 eV either way. Silica's is 9.9 eV against a measured 8.9 (Afanas'ev and Stesmans, 2000)."], "quench_ps": 14.1, "partly_crystallised": false, "density_g_cm3": 6.132, "optical_permittivity_zz": 4.495, "gap_ev": {"r2scan": 4.113, "hse06": 5.192, "dielectric_dependent_pbe0": 5.697, "dielectric_dependent_pbe0_with_vibrations": 5.321}, "cations": {"Hf": {"anions_around": 6.429, "median_bond_angstrom": 2.117}, "Zr": {"anions_around": 6.786, "median_bond_angstrom": 2.146}}, "largest_force_left_ev_angstrom": 0.096, "structure_from_learned_potential": {"lattice_angstrom": [[11.088, 0.0, 0.0], [0.0, 11.088, 0.0], [0.0, 0.0, 11.088]], "sites_fractional": [["O", 0.2147, 0.7391, 0.1677], ["O", 0.6947, 0.5481, 0.0502], ["O", 0.7958, 0.3985, 0.2431], ["O", 0.7025, 0.2014, 0.2774], ["O", 0.3037, 0.2664, 0.0997], ["O", 0.57, 0.9006, 0.4607], ["O", 0.4911, 0.4741, 0.9319], ["Zr", 0.6291, 0.9812, 0.6278], ["Zr", 0.9695, 0.4672, 0.2034], ["O", 0.0557, 0.6937, 0.435], ["Zr", 0.7186, 0.7935, 0.4014], ["O", 0.9438, 0.2035, 0.4337], ["O", 0.7241, 0.1163, 0.4898], ["Zr", 0.1105, 0.3208, 0.4088], ["Zr", 0.3002, 0.5761, 0.2603], ["O", 0.6391, 0.1372, 0.7421], ["Zr", 0.6688, 0.423, 0.9093], ["O", 0.428, 0.7999, 0.1145], ["O", 0.8946, 0.0721, 0.2349], ["O", 0.952, 0.4411, 0.4009], ["Zr", 0.8149, 0.2192, 0.1275], ["Zr", 0.327, 0.8839, 0.237], ["Zr", 0.7983, 0.2197, 0.7043], ["O", 0.7471, 0.0679, 0.0463], ["O", 0.9206, 0.3625, 0.0556], ["O", 0.4714, 0.0892, 0.6008], ["Zr", 0.1909, 0.3475, 0.6985], ["O", 0.4611, 0.5418, 0.5828], ["O", 0.1847, 0.799, 0.9279], ["O", 0.8097, 0.291, 0.8645], ["Hf", 0.3212, 0.1258, 0.4902], ["O", 0.5274, 0.8404, 0.6836], ["O", 0.6252, 0.605, 0.7654], ["O", 0.3654, 0.2989, 0.5739], ["Zr", 0.8877, 0.028, 0.4267], ["O", 0.0171, 0.9588, 0.5474], ["Hf", 0.4659, 0.231, 0.7262], ["O", 0.9299, 0.7587, 0.8535], ["O", 0.6852, 0.933, 0.2754], ["Hf", 0.4474, 0.3972, 0.4381], ["O", 0.0438, 0.1195, 0.0357], ["O", 0.21, 0.1674, 0.3404], ["O", 0.0168, 0.2654, 0.7393], ["Zr", 0.9997, 0.5672, 0.5531], ["Zr", 0.8141, 0.9254, 0.1475], ["Zr", 0.0485, 0.7466, 0.2555], ["Hf", 0.0986, 0.0924, 0.6826], ["O", 0.2941, 0.741, 0.6021], ["O", 0.2513, 0.1735, 0.7505], ["O", 0.657, 0.2895, 0.046], ["Zr", 0.1603, 0.8327, 0.5215], ["O", 0.3563, 0.3904, 0.7725], ["Zr", 0.6748, 0.5238, 0.6058], ["Zr", 0.1736, 0.1706, 0.1606], ["O", 0.9844, 0.8589, 0.0967], ["O", 0.0558, 0.9661, 0.8093], ["O", 0.2346, 0.9934, 0.583], ["O", 0.9101, 0.6395, 0.1668], ["O", 0.2292, 0.9916, 0.1131], ["O", 0.8302, 0.6107, 0.574], ["O", 0.6944, 0.6681, 0.2745], ["O", 0.3882, 0.9993, 0.3685], ["Zr", 0.5616, 0.1185, 0.0124], ["Hf", 0.0946, 0.9524, 0.9907], ["O", 0.8247, 0.5163, 0.8647], ["O", 0.3677, 0.7267, 0.3598], ["O", 0.6219, 0.6745, 0.503], ["O", 0.7989, 0.3636, 0.5911], ["O", 0.6369, 0.4268, 0.4324], ["O", 0.5963, 0.3727, 0.7275], ["Hf", 0.0967, 0.6654, 0.8248], ["Zr", 0.9747, 0.3959, 0.8798], ["O", 0.7938, 0.8942, 0.5427], ["O", 0.1144, 0.5618, 0.2573], ["O", 0.4532, 0.2252, 0.909], ["O", 0.3123, 0.5351, 0.0822], ["O", 0.2689, 0.5945, 0.8418], ["O", 0.1594, 0.879, 0.3408], ["Zr", 0.5668, 0.0741, 0.3371], ["O", 0.8913, 0.8503, 0.3227], ["O", 0.5002, 0.0692, 0.1685], ["Zr", 0.7891, 0.3084, 0.4128], ["O", 0.0476, 0.7429, 0.6571], ["Zr", 0.8517, 0.6533, 0.9884], ["O", 0.0442, 0.5105, 0.7346], ["O", 0.16, 0.3663, 0.8981], ["O", 0.0265, 0.5715, 0.9673], ["O", 0.4716, 0.2256, 0.387], ["O", 0.0661, 0.3105, 0.2265], ["Zr", 0.6476, 0.5137, 0.2229], ["Zr", 0.9097, 0.8799, 0.7065], ["Zr", 0.6055, 0.8184, 0.8702], ["Zr", 0.3221, 0.7049, 0.0024], ["O", 0.5364, 0.9694, 0.9177], ["Hf", 0.4424, 0.5588, 0.773], ["O", 0.4747, 0.4985, 0.2733], ["O", 0.4572, 0.7145, 0.8805], ["O", 0.1403, 0.4436, 0.5459], ["O", 0.7382, 0.8977, 0.7666], ["O", 0.8945, 0.0717, 0.6836], ["Zr", 0.3283, 0.3804, 0.9663], ["O", 0.1538, 0.2145, 0.5514], ["Zr", 0.4572, 0.7515, 0.5293], ["O", 0.7378, 0.8027, 0.0118], ["O", 0.2802, 0.4232, 0.3639]]}, "structure_after_r2scan": {"lattice_angstrom": [[10.922, 0.269, -0.07], [0.269, 10.874, -0.449], [-0.07, -0.449, 11.251]], "sites_fractional": [["O", 0.1905, 0.7452, 0.1818], ["O", 0.6921, 0.5586, 0.0608], ["O", 0.7993, 0.3581, 0.2414], ["O", 0.7399, 0.1294, 0.2349], ["O", 0.3531, 0.2821, 0.0771], ["O", 0.5749, 0.8921, 0.4562], ["O", 0.4866, 0.5192, 0.9167], ["Zr", 0.6551, 0.9924, 0.6145], ["Zr", 0.9744, 0.4524, 0.2208], ["O", 0.0428, 0.694, 0.4423], ["Zr", 0.7216, 0.7898, 0.3863], ["O", 0.9425, 0.1734, 0.4054], ["O", 0.7262, 0.075, 0.4538], ["Zr", 0.0968, 0.2852, 0.4116], ["Zr", 0.2987, 0.5823, 0.2683], ["O", 0.6459, 0.1508, 0.7309], ["Zr", 0.6509, 0.4301, 0.9194], ["O", 0.4079, 0.7918, 0.1655], ["O", 0.9229, 0.0736, 0.0784], ["O", 0.9613, 0.4366, 0.4012], ["Zr", 0.8041, 0.2265, 0.0859], ["Zr", 0.2862, 0.8899, 0.2727], ["Zr", 0.806, 0.2314, 0.7138], ["O", 0.6943, 0.0808, 0.0198], ["O", 0.9428, 0.3558, 0.0594], ["O", 0.4922, 0.1012, 0.5808], ["Zr", 0.1862, 0.347, 0.696], ["O", 0.4694, 0.5303, 0.5665], ["O", 0.1668, 0.8097, 0.9488], ["O", 0.8027, 0.2825, 0.8938], ["Hf", 0.3194, 0.1104, 0.5138], ["O", 0.5228, 0.8818, 0.6784], ["O", 0.587, 0.6543, 0.7295], ["O", 0.3713, 0.2941, 0.5514], ["Zr", 0.922, 0.0007, 0.4595], ["O", 0.0385, 0.9447, 0.5948], ["Hf", 0.4795, 0.2505, 0.7096], ["O", 0.9193, 0.7561, 0.8531], ["O", 0.6586, 0.8982, 0.2428], ["Hf", 0.454, 0.3967, 0.4294], ["O", 0.1596, 0.1282, 0.9977], ["O", 0.2406, 0.1706, 0.3536], ["O", 0.0133, 0.2464, 0.7543], ["Zr", 0.0024, 0.5593, 0.5527], ["Zr", 0.7856, 0.9497, 0.125], ["Zr", 0.0257, 0.7443, 0.2546], ["Hf", 0.1286, 0.0779, 0.713], ["O", 0.3189, 0.7136, 0.6453], ["O", 0.2872, 0.1763, 0.733], ["O", 0.631, 0.3271, 0.0727], ["Zr", 0.1749, 0.8033, 0.5375], ["O", 0.3542, 0.4119, 0.7509], ["Zr", 0.6759, 0.519, 0.598], ["Zr", 0.2367, 0.1793, 0.1578], ["O", 0.9477, 0.8374, 0.0953], ["O", 0.0307, 0.9814, 0.8258], ["O", 0.259, 0.966, 0.6022], ["O", 0.9097, 0.6224, 0.1663], ["O", 0.1906, 0.9914, 0.1597], ["O", 0.8376, 0.5925, 0.6085], ["O", 0.7313, 0.6299, 0.2966], ["O", 0.3928, 0.9955, 0.3812], ["Zr", 0.5162, 0.151, 0.0238], ["Hf", 0.0727, 0.9745, 0.0108], ["O", 0.8112, 0.5146, 0.8698], ["O", 0.3231, 0.7404, 0.4074], ["O", 0.6345, 0.6756, 0.5005], ["O", 0.7941, 0.329, 0.572], ["O", 0.6525, 0.4318, 0.4237], ["O", 0.6165, 0.3893, 0.7253], ["Hf", 0.0901, 0.665, 0.8379], ["Zr", 0.9769, 0.3987, 0.8932], ["O", 0.8136, 0.8607, 0.541], ["O", 0.1137, 0.5598, 0.2573], ["O", 0.4845, 0.2751, 0.8904], ["O", 0.3176, 0.5473, 0.0897], ["O", 0.2624, 0.5952, 0.8709], ["O", 0.122, 0.8972, 0.3774], ["Zr", 0.5619, 0.046, 0.3253], ["O", 0.88, 0.877, 0.3189], ["O", 0.451, 0.089, 0.1769], ["Zr", 0.753, 0.2593, 0.3946], ["O", 0.0642, 0.7267, 0.6672], ["Zr", 0.8409, 0.6652, 0.999], ["O", 0.0502, 0.4986, 0.736], ["O", 0.1683, 0.3674, 0.8904], ["O", 0.0186, 0.5741, 0.9661], ["O", 0.556, 0.2345, 0.3746], ["O", 0.0966, 0.2978, 0.2268], ["Zr", 0.6514, 0.4913, 0.221], ["Zr", 0.9079, 0.8709, 0.7174], ["Zr", 0.5801, 0.8525, 0.8551], ["Zr", 0.3191, 0.7214, 0.0202], ["O", 0.4881, 0.004, 0.916], ["Hf", 0.4174, 0.5946, 0.7562], ["O", 0.4817, 0.5152, 0.2835], ["O", 0.4328, 0.754, 0.8874], ["O", 0.1419, 0.4215, 0.5417], ["O", 0.7349, 0.91, 0.7664], ["O", 0.8559, 0.0643, 0.6461], ["Zr", 0.3363, 0.4102, 0.9504], ["O", 0.1375, 0.185, 0.5647], ["Zr", 0.4758, 0.7536, 0.5487], ["O", 0.7133, 0.8168, 0.9966], ["O", 0.2908, 0.4295, 0.3557]]}, "run_times": ["r²SCAN and HSE06 on the channel's crystal in our DFT code (8 atoms): 52 s on 16 vCPUs (AMD EPYC).", "melt, quench and vibrations of the glass with PET-MAD, 6 runs (105 atoms): 776 to 2,480 s each on 4 vCPUs (AMD EPYC, Intel Xeon).", "r²SCAN relaxation of the glass in our DFT code, 6 runs (105 atoms): 126 to 591 s each on 16 vCPUs (AMD EPYC, Intel Xeon).", "levels of the glass in our DFT code, once with HSE06 and twice with dielectric-dependent PBE0, 6 runs (105 atoms): 230 to 538 s each on 16 vCPUs (AMD EPYC, Intel Xeon).", "melt and quench of the insulator on the channel with PET-MAD, 10 runs (250 atoms): 624 to 1,853 s each on 16 vCPUs (AMD EPYC, Intel Xeon).", "r²SCAN relaxation of the stack in our DFT code, 10 runs (250 atoms): 372 to 615 s each on 16 vCPUs (AMD EPYC, Intel Xeon)."]}